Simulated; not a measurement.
{"formula": "CsMgP", "space_group": "P4/nmm", "property": "orbital make-up of the electronic states", "method": {"name": "r²SCAN+rVV10, with Löwdin's projections of the states", "program": "our DFT code", "known_error": "In our tests on 61 crystals, our DFT code and VASP agreed within 0.05 eV on a centre and 1 point on a share nine times in ten, but another choice of orbitals often changes a share by 10 to 60% of itself, and typically moves a centre by 0.1 eV, or by 0.3 for an early metal's d and 0.7 for a metal's p."}, "notes": ["Our DFT code projects the states on free atoms' orbitals, made orthogonal by Löwdin's method, and our own script averages over energy, so counts and shares are approximate.", "A shell's centre is the mean energy of the middle 80% of its filled states, over all its element's atoms, and its marks are the means around their 10% and 90% points. Its count includes its share of the bonds, so a formally empty shell has one too.", "Energies are from the valence-band top, and states are counted down to −17 eV. A shell may have gaps between its marks, so its centre is a mean and needn't be a level. Weight in a distant band can pull a mark far out, and the centre too.", "The shares of the highest filled and the lowest empty state are means over any states that are degenerate with them. Those within 0.3 eV can differ, since a flatter band nearby can outweigh that state.", "The empty d shell of Cs isn't projected on, so the other atoms' shares take in part of that weight.", "These states are calculated without spin–orbit coupling, which would split Cs 5p.", "The remaining notes are on the crystal's structure and ground state.", "The gap in r²SCAN+rVV10 is typically 20 to 30% too narrow, by our tests."], "caution": "Some of these results are doubtful; see the notes after them.", "structure": {"origin_choice": 2, "cell": {"a": 4.502, "c": 8.407}, "sites": [["Cs", "2c", 0.25, 0.25, 0.3592], ["Mg", "2a", 0.75, 0.25, 0], ["P", "2c", 0.25, 0.25, 0.8369]], "relaxed_in": "r²SCAN+rVV10", "starting_structure": "a calculated one, made by putting other elements into a structure from the Materials Project or the Crystallography Open Database and relaxing it with the learned potential PET-OMat"}, "values": {"filled_shells": {"Cs 5p": {"electrons_per_atom": 5.9, "centre_eV": -9.38, "lower_mark_eV": -10.1, "upper_mark_eV": -8.6}, "P 3p": {"electrons_per_atom": 5.0, "centre_eV": -1.24, "lower_mark_eV": -2.7, "upper_mark_eV": -0.3}}, "shares_within_0.3_eV_of_the_valence_band_top_percent": {"P 3p": 92, "the rest": 8}, "shares_within_0.3_eV_of_the_conduction_band_bottom_percent": {"P 3p": 1, "the rest": 99}, "shares_of_the_highest_filled_state_percent": {"P 3p": 95, "the rest": 5}, "shares_of_the_lowest_empty_state_percent": {"the rest": 100}}, "ground_state": {"method": "r²SCAN+rVV10", "program": "our DFT code", "energy_above_hull_meV_per_atom": 0, "magnetic_order": "none"}, "notes_on_the_results": {"notes": ["The highest energy at which Cs 5p holds most of the states is −8.76 eV, with no empty range between that and the next filled states.", "The rest of the states lies in shells that aren't named, such as most elements' outer s, or in no orbital, as between the atoms. At the conduction-band bottom it is so large that the named shells are a poor description. Most metals' empty p shells aren't projected on, so their neighbours' counts and shares take in part of that weight.", "The remaining notes are on the crystal's structure and ground state.", "The crystal's strongest bonds, judged by their lengths, formed layers before its relaxation, and now form a three-dimensional network."]}, "run_times": {"this_property": ["Our DFT code, r²SCAN+rVV10 single point with density of states (6 atoms, 108 k-points, 1,008-point k-mesh for the density of states): 10 s on 16 vCPUs (Intel Xeon)."]}}